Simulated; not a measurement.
{"formula": "CdPa2O6", "space_group": "Immm", "property": "band gap", "method": {"name": "HSE06, without phonons or spin–orbit coupling, but for the values that name the coupling", "program": "dft", "known_error": "In our three tests on gaps that end in an empty f level, HSE06 without spin–orbit coupling lay 0 to 1.1 eV above the measured optical gap."}, "notes": ["The change that spin–orbit coupling makes to the gap is from HSE06 made self-consistent with it.", "The remaining notes are on the crystal's structure and ground state.", "Few compounds of Pa have been made, so a missing competing phase is likelier than usual."], "structure": {"cell": {"a": 3.841, "b": 5.385, "c": 11.281}, "sites": [["Cd", "2a", 0, 0, 0], ["Pa", "4i", 0, 0, 0.3365], ["O", "4h", 0, 0.233, 0.5], ["O", "8l", 0, 0.2604, 0.1745]], "relaxed_in": "r²SCAN", "starting_structure": "a guess, made by putting other elements into another crystal's structure, and relaxing or resizing it with learned potentials"}, "values": {"band_gap_eV": 4.25, "gap_type": "direct", "valence_top_at": "Γ", "conduction_bottom_at": "Γ", "least_direct_gap_eV": 4.25, "band_gap_with_spin_orbit_eV": 4.19, "least_direct_gap_with_spin_orbit_eV": 4.19}, "ground_state": {"method": "r²SCAN", "program": "dft", "energy_above_hull_meV_per_atom": 0, "band_gap_eV": 3.0, "band_gap_with_spin_orbit_eV": 2.92, "magnetic_order": "none"}, "run_times": {"this_property": ["HSE06 single point with band energies (9 atoms, 48 k-points, bands at 6 k-points): 43 s on 16 vCPUs (Intel Xeon).", "HSE06 single point (9 atoms, 36 k-points): 12 s on 16 vCPUs (AMD EPYC).", "HSE06+SOC single point (9 atoms, 36 k-points): 60 s on 16 vCPUs (AMD EPYC).", "Together these used 31 vCPU-minutes."]}}